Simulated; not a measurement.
{"formula": "YRe4B4", "space_group": "P4_2/nmc", "property": "plasma frequency and Fermi velocity", "method": {"name": "r²SCAN", "program": "The DFT code and BoltzTraP2 26.3.1", "known_error": "In our tests on 28 metals, its plasma frequencies missed the measured ones by 13% in the median and were mostly too high, most of all in the magnets Fe and FeSn, at 1.7 and 2.6 times the measured."}, "notes": ["BoltzTraP2 interpolated the bands from 585 irreducible k-points. The sums over the Fermi surface are at 300 K, without spin–orbit coupling. The plasma frequency is Drude's, unscreened. All electrons are taken to have one mean free path λ, which isn't calculated. Correlations that make electrons heavier are left out."], "values": {"plasma_frequency_eV": 3.41, "rms_fermi_velocity_1e5_m_per_s": 2.94, "resistivity_times_mean_free_path_1e-16_ohm_m2": 13.6, "lowest_plasma_frequency_eV": 1.95, "highest_plasma_frequency_eV": 3.94, "resistivity_times_mean_free_path_along_best_axis_1e-16_ohm_m2": 10.4, "resistivity_times_mean_free_path_along_worst_axis_1e-16_ohm_m2": 34.8}, "structure": {"origin_choice": 2, "cell": {"a": 5.327, "c": 7.694}, "sites": [["Y", "2a", 0.75, 0.25, 0.75], ["Re", "8g", 0.25, 0.5002, 0.61], ["B", "8g", 0.25, 0.0798, 0.8917]], "relaxed_in": "r²SCAN", "starting_structure": "a calculated one from the Materials Project"}, "ground_state": {"method": "r²SCAN", "program": "dft", "energy_above_hull_meV_per_atom": 238, "magnetic_order": "none"}, "notes_on_the_results": {"notes": ["The plasma frequency is 3.94 eV in the ab plane and 1.95 along c, with a root mean square of 3.41. On their own k-mesh, these sums have 0.62 states per eV and atom at the Fermi level.", "The resistivity times λ is 10.4 × 10⁻¹⁶ Ω m² in the ab plane and 34.8 along c, with a harmonic mean of 13.6."]}, "run_times": {"this_property": ["r²SCAN single point with band energies, 7 runs (18 atoms, 216 k-points): from 10 s (bands at 48 k-points) to 25 s (bands at 320 k-points) on 16 vCPUs (AMD EPYC), summing to 2.2 min.", "BoltzTraP2, band interpolation and Boltzmann transport, 4 runs (18 atoms, 11 bands): from 2 s (48 irreducible k-points) to 6 s (585 irreducible k-points) on 4 vCPUs (AMD EPYC), summing to 14 s.", "Together these used 36 vCPU-minutes."]}}